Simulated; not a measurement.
{"formula": "C20H26O16Zn2", "space_group": "P-1", "property": "band gap", "method": {"name": "HSE06, without phonons or spin–orbit coupling, but for the values that name the coupling", "program": "dft", "known_error": "In our tests on 150 semiconductors to which it gave 1 to 4 eV, HSE06 missed the measured gap by 0.3 eV on average, and was up to about 1 eV too narrow in ionic ones."}, "notes": ["HSE06's band edges were sought on its k-mesh, at points where the ground state's bands lie at or near their edges, and where its own levels pointed to a narrower gap. So a place that symmetry doesn't fix is usually taken from those bands, and is only rough.", "Coordinates of k are in the reciprocal axes of the conventional cell."], "values": {"band_gap_eV": 3.69, "gap_type": "indirect", "valence_top_at": "zone-boundary point k = (0.5, 0, 0.5)", "conduction_bottom_at": "zone-boundary point k = (0.5, 0.5, 0.5)", "least_direct_gap_eV": 3.73, "least_direct_gap_at": "near k = (0.54, 0.24, 0.42)", "band_gap_with_spin_orbit_eV": 3.69}, "structure": {"cell": {"a": 7.463, "b": 8.517, "c": 9.755, "alpha": 68.81, "beta": 77.68, "gamma": 85.86}, "sites": [["Zn", "2i", 0.0336, 0.1458, 0.1134], ["H", "2i", 0.1035, 0.1258, 0.5595], ["H", "2i", 0.1724, 0.5813, 0.9759], ["H", "2i", 0.2554, 0.5138, 0.6967], ["H", "2i", 0.2828, 0.6057, 0.2282], ["H", "2i", 0.3162, 0.8908, 0.0787], ["H", "2i", 0.2473, 0.8074, 0.5998], ["H", "2i", 0.2969, 0.7385, 0.899], ["H", "2i", 0.2783, 0.887, 0.2434], ["H", "2i", 0.3724, 0.0609, 0.3874], ["H", "2i", 0.4144, 0.0375, 0.6422], ["H", "2i", 0.4362, 0.3056, 0.0259], ["H", "2i", 0.4383, 0.1138, 0.0851], ["H", "2i", 0.466, 0.7094, 0.5866], ["C", "2i", 0.1485, 0.1933, 0.802], ["C", "2i", 0.1599, 0.3063, 0.2595], ["C", "2i", 0.153, 0.2523, 0.5312], ["C", "2i", 0.1825, 0.3083, 0.6419], ["C", "2i", 0.1878, 0.3617, 0.382], ["C", "2i", 0.2413, 0.473, 0.6065], ["C", "2i", 0.2525, 0.5238, 0.3449], ["C", "2i", 0.2772, 0.5801, 0.4571], ["C", "2i", 0.3756, 0.8007, 0.5233], ["C", "2i", 0.4684, 0.9704, 0.4439], ["O", "2i", 0.0816, 0.164, 0.2984], ["O", "2i", 0.1283, 0.2613, 0.8999], ["O", "2i", 0.146, 0.0364, 0.8315], ["O", "2i", 0.1881, 0.6874, 0.8901], ["O", "2i", 0.2151, 0.3968, 0.1248], ["O", "2i", 0.2669, 0.9579, 0.141], ["O", "2i", 0.3362, 0.7421, 0.411], ["O", "2i", 0.479, 0.7884, 0.9644]], "relaxed_in": "r²SCAN+rVV10", "starting_structure": "a measured one from the Crystallography Open Database"}, "ground_state": {"method": "r²SCAN+rVV10", "program": "dft", "energy_above_hull_meV_per_atom": 138, "band_gap_eV": 2.91, "magnetic_order": "none"}, "notes_on_the_results": {"notes": ["Spin–orbit coupling doesn't change the gap in r²SCAN on this structure, and so is taken not to change HSE06's."]}, "run_times": {"this_property": ["HSE06 single point with band energies (64 atoms, 18 k-points, bands at 7 k-points): 53 s on 32 vCPUs (AMD EPYC).", "r²SCAN single point, 2 runs (64 atoms): 10 s (18 k-points) and 31 s (80 k-points) on 16 vCPUs (AMD EPYC).", "r²SCAN single point with band energies, 2 runs (64 atoms, 18 k-points): 24 s (bands at 69 k-points) and 26 s (bands at 94 k-points) on 16 vCPUs (AMD EPYC).", "r²SCAN+SOC single point with band energies (64 atoms, 18 k-points, with a search for the band edges over many further k-points): 30 s on 16 vCPUs (AMD EPYC).", "Together these used 61 vCPU-minutes.", "Of these, the runs added for a study of the band edges with spin–orbit coupling (methods run: r²SCAN, r²SCAN+SOC) used 32 vCPU-minutes.", "A calculation may also rest on runs that weren't added for it."]}}